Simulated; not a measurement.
{"title": "SiH₂Br₂(g) → SiH₂Br* + Br*, at an adatom and the nearest rest atom (bare Ge and bare Ge) on Ge(111)-2×2 with adatoms", "sort": "dissociative adsorption", "process": "epitaxy on Ge from the vapour, or its doping, pretreatment or contamination", "equation": "SiH₂Br₂(g) → SiH₂Br* + Br*", "surface": "Ge(111)-2×2 with adatoms: one adatom over a second-layer atom (the T4 site) and one rest atom in each 2×2 unit, as a model of the clean face's larger reconstruction. It is clean. The site is an adatom and the nearest rest atom (Ge and Ge), which are bare. In the equation, * marks a group on the surface.", "molecules": ["dibromosilane"], "series": [{"series": "dissociative adsorption, as the reaction changes (crystal: Ge; face: (111)-2×2 with adatoms; cover of the other sites: none; at an adatom and the nearest rest atom (bare Ge and bare Ge))", "what_changes": "the reaction", "here": "SiH₂Br₂(g) → SiH₂Br* + Br*"}, {"series": "dissociative adsorption, as the crystal changes (reaction: SiH₂Br₂(g) → SiH₂Br* + Br*; face: (111)-2×2 with adatoms; cover of the other sites: none; site: an adatom and the nearest rest atom)", "what_changes": "the crystal", "here": "Ge, at an adatom and the nearest rest atom (bare Ge and bare Ge)"}], "method": {"slab": "The slab has 8 atomic layers, and was built at the bulk's r²SCAN+rVV10 lattice constants. Its lowest two layers are held, as is the underside's ending of H. The top's reconstruction and cover were chosen, and weren't tested against others. For this record DFT relaxed all but the 36 held atoms of the slab's 111 (Ge₉₉H₁₂), in a periodic cell of 13.86 by 13.86 Å at 60° (1.66 nm²) that is 30 Å high.", "dft": "Plane-wave PAW DFT in our DFT code, with a cutoff of 510 eV (around which the plane waves fade out), a 2×2 mesh of k-points shifted from Γ by 0.5 and 0.5 of a step, Gaussian smearing of 0.02 eV and a dipole correction. Each gas is one molecule in a box, at the same cutoff. Structures were converged on r²SCAN+rVV10's own forces, to 0.03 eV/Å unless a doubt says otherwise, by our optimiser, in which a learned potential only chooses the next point. Each energy is then a single point with a search for lower electronic states, magnetic ones included. The values in HSE06-D3(BJ), rev-vdW-DF2 and RPBE are such single points on r²SCAN+rVV10's structures, and not those methods' own minima or saddles. RPBE has no dispersion term, so can put a state that dispersion binds, as it does a large adsorbed molecule, far too high.", "search": "Paths were searched with the potential PET-MAD (PET-MAD-S 1.6, learned from r²SCAN without spin), with D3(BJ) added. From 4 choices of reacting atoms it relaxed 134 poses with the bonds half made, tried to climb from 19 of them to saddles, and drove the bonds from 10 other starts, and found 7 paths, repeats included. The choices were of these sorts: SiH₂Br goes to the Ge adatom and Br to the Ge rest atom; SiH₂Br goes to the Ge rest atom and Br to the Ge adatom. 3 of the lowest paths were then tried in DFT. The record gives one that runs downhill from the gas if there is one, and otherwise the lowest, preferring those without side reactions. Each saddle has a negative curvature in DFT, and was followed down on both sides. A lower path, or another reaction altogether, may exist. Any barrier between the gas and the path's start wasn't searched for in DFT.", "zero_point_terms": "They are harmonic, from the vibrations of 14 atoms at and around the reacting bonds, with all the others held. Each is for r²SCAN+rVV10's own states, and needn't suit a method whose value is between others.", "warnings": "The optimiser's points go through the program's interface for dynamics, which can warn of a trajectory's energy whenever the search jumps to an unrelated structure. A real change of electronic state at a given structure shows against its single point, and is then listed as a doubt."}, "known_errors": ["This sort of step missed our check against measurements. Against 3 measured activation energies of hydrides' and HCl's sticking on Si(001) and Ge(001), with zero-point terms added and the lowest of our mechanisms for each, r²SCAN+rVV10 was off by 0.33 eV on average (98% of their mean size), and too low in each. On the same structures the error was 0.26 eV (77%) in HSE06-D3(BJ), 0.21 eV (62%) in rev-vdW-DF2, 0.19 eV (57%) in RPBE. An apparent activation energy of sticking is only a rough measure of the saddle's energy from the gas.", "In 94 random steps of this kind, a second search with two to four times the tries found a path more than 0.1 eV lower, or one with no barrier, in 6, where barriers averaged 1.0 eV. Six slower ones hadn't ended, and neither search can find a mechanism that wasn't among its routes.", "On our structures, mostly of non-metals, VASP's single points repeated 133 of r²SCAN+rVV10's barriers to 0.008 eV on average (1% of their mean size), and 159 reaction energies to 0.012 eV (1%). A finer k-mesh moved such values by under 0.01 eV on average (under 1%), and by 0.17 eV at most.", "Energies are electronic ones, extrapolated to no smearing, with no zero-point, thermal or entropy terms and no spin–orbit coupling. They hold for this slab and coverage, and the slab's size wasn't varied for this case."], "reacting_bonds": {"site_and_mechanism": "SiH₂Br goes to the Ge rest atom and Br to the Ge adatom", "bonds_to_form": ["Si112–Ge3", "Br113–Ge110"], "bonds_to_break": ["Si112–Br113"]}, "outcome": "One saddle was found on the path.", "values": [{"quantity": "barrier", "definition": "The energy of the saddle less that of the adsorbed complex. The path itself starts 0.12 eV above the latter, and no barrier between those two was calculated.", "eV": {"r²SCAN+rVV10": 0.26, "HSE06-D3(BJ)": 0.3, "rev-vdW-DF2": 0.32, "RPBE": 0.25}, "agreement": "The slab's 3 methods with dispersion span 0.06 eV, or 23% of r²SCAN+rVV10's value.", "zero_point_term_to_add_eV": {"r²SCAN+rVV10": -0.01}}, {"quantity": "saddle's energy from the gas", "definition": "The energy of the saddle less that of the reactants apart. It's negative where the saddle lies below the gas's level.", "eV": {"r²SCAN+rVV10": -0.18, "HSE06-D3(BJ)": -0.38, "rev-vdW-DF2": -0.11, "RPBE": 0.5}, "agreement": "The slab's 3 methods with dispersion agree on the sign, and span 0.27 eV, or 150% of r²SCAN+rVV10's value. RPBE, without dispersion, has the opposite sign to r²SCAN+rVV10.", "zero_point_term_to_add_eV": {"r²SCAN+rVV10": 0.0}}, {"quantity": "reverse barrier", "definition": "The energy of the saddle less that of the path's end.", "eV": {"r²SCAN+rVV10": 1.13, "HSE06-D3(BJ)": 1.23, "rev-vdW-DF2": 0.95, "RPBE": 1.0}, "agreement": "The slab's 3 methods with dispersion span 0.28 eV, or 25% of r²SCAN+rVV10's value.", "zero_point_term_to_add_eV": {"r²SCAN+rVV10": -0.01}}, {"quantity": "largest rise", "definition": "Each method's own largest rise from one state to a later one, between the reactants and the products, among the states that it calculated. In r²SCAN+rVV10 it's from the adsorbed complex to the saddle.", "eV": {"r²SCAN+rVV10": 0.26, "HSE06-D3(BJ)": 0.3, "rev-vdW-DF2": 0.32, "RPBE": 0.5}, "agreement": "The slab's 3 methods with dispersion span 0.06 eV, or 23% of r²SCAN+rVV10's value.", "zero_point_term_to_add_eV": {"r²SCAN+rVV10": -0.01}}, {"quantity": "adsorption energy", "definition": "The energy of the adsorbed complex less that of the reactants apart. It's negative where the gas binds, before it reacts. Only places near the reacting sites were searched.", "eV": {"r²SCAN+rVV10": -0.44, "HSE06-D3(BJ)": -0.68, "rev-vdW-DF2": -0.42, "RPBE": 0.25}, "agreement": "The slab's 3 methods with dispersion agree on the sign, and span 0.26 eV, or 59% of r²SCAN+rVV10's value. RPBE, without dispersion, has the opposite sign to r²SCAN+rVV10.", "zero_point_term_to_add_eV": {"r²SCAN+rVV10": 0.0}}, {"quantity": "reaction energy", "definition": "The energy of the path's end less that of the reactants apart. It's negative where the step releases energy. The product is the minimum in which this path ends, and may not be the lowest.", "eV": {"r²SCAN+rVV10": -1.31, "HSE06-D3(BJ)": -1.61, "rev-vdW-DF2": -1.05, "RPBE": -0.5}, "agreement": "The slab's 3 methods with dispersion agree on the sign, and span 0.56 eV, or 43% of r²SCAN+rVV10's value. RPBE, without dispersion, has the same sign as r²SCAN+rVV10.", "zero_point_term_to_add_eV": {"r²SCAN+rVV10": 0.01}}], "rate_constants": {"about": "log₁₀ of rates in s⁻¹ over one saddle at one site, by harmonic transition-state theory. Each takes its method's energies, and r²SCAN+rVV10's quantum vibrations of the atoms that the zero-point terms cover, with those under 50 cm⁻¹ raised to that. The spread is that of the methods with dispersion. It isn't the whole error, since tunnelling, other paths, anharmonic motion and the other atoms' entropy are left out. None is given where a barrier is too low for the theory, or from a molecule that the method binds by under 3kT. They haven't been checked against measurements, and aren't rates of growth or etching.", "tables": [{"of": "From the gas over the saddle. It's for a free site and an ideal gas at 1 Torr, and holds while adsorbed molecules mostly desorb again. None is given where they would mostly fill the site.", "rates": [{"celsius": 300, "log10_per_second": {"r²SCAN+rVV10": 1.5, "HSE06-D3(BJ)": 3.3, "rev-vdW-DF2": 0.8, "RPBE": -4.5}, "spread_in_decades": 2.5}, {"celsius": 400, "log10_per_second": {"r²SCAN+rVV10": 1.4, "HSE06-D3(BJ)": 2.9, "rev-vdW-DF2": 0.8, "RPBE": -3.7}, "spread_in_decades": 2.1}, {"celsius": 500, "log10_per_second": {"r²SCAN+rVV10": 1.3, "HSE06-D3(BJ)": 2.6, "rev-vdW-DF2": 0.8, "RPBE": -3.1}, "spread_in_decades": 1.8}]}, {"of": "From the adsorbed complex over the saddle. The molecule can desorb instead, so this doesn't rank gases by how readily they react.", "rates": [{"celsius": 300, "log10_per_second": {"r²SCAN+rVV10": 9.6, "HSE06-D3(BJ)": 9.3, "rev-vdW-DF2": 9.1, "RPBE": null}, "spread_in_decades": 0.5}, {"celsius": 400, "log10_per_second": {"r²SCAN+rVV10": 9.9, "HSE06-D3(BJ)": 9.6, "rev-vdW-DF2": 9.5, "RPBE": null}, "spread_in_decades": 0.4}, {"celsius": 500, "log10_per_second": {"r²SCAN+rVV10": 10.2, "HSE06-D3(BJ)": 9.9, "rev-vdW-DF2": 9.8, "RPBE": null}, "spread_in_decades": 0.4}]}, {"of": "Backwards from the path's end over the saddle.", "rates": [{"celsius": 300, "log10_per_second": {"r²SCAN+rVV10": 2.6, "HSE06-D3(BJ)": 1.7, "rev-vdW-DF2": 4.2, "RPBE": 3.7}, "spread_in_decades": 2.5}, {"celsius": 400, "log10_per_second": {"r²SCAN+rVV10": 4.1, "HSE06-D3(BJ)": 3.3, "rev-vdW-DF2": 5.4, "RPBE": 5.0}, "spread_in_decades": 2.1}, {"celsius": 500, "log10_per_second": {"r²SCAN+rVV10": 5.2, "HSE06-D3(BJ)": 4.5, "rev-vdW-DF2": 6.3, "RPBE": 6.0}, "spread_in_decades": 1.8}]}]}, "states": {"about": "All of these are r²SCAN+rVV10's, unless a key names another method. An atom's number is its place in the cell, and a bonded neighbour is any atom within about 1.3 times the sum of the covalent radii, which at a saddle can be a mere contact. Energies count from the surface before the step, with any arriving gas far away. An imaginary wavenumber is from DFT's curvature along a direction that the optimiser's model gave, so its size is a lower limit. Stiff vibrations are the harmonic ones above 1300 cm⁻¹, of the atoms around the reacting bonds alone. Bader's charges are left out where their basins were doubtful, and on a slab with covalent bonds between like atoms, where their signs can mislead. Löwdin's are on another scale, and are too positive by the electrons that their orbitals miss, as their mean shows. A slab's gap and edges are those of the whole thin slab at its k-points, surface states and underside included, so they aren't the material's own. Those points omit Γ, so they can overstate even the slab's gap, and serve only to compare states. Where a molecule has no bound empty level, its LUMO is a state of its box. The dipole is the whole cell's, and is positive where its positive end is on top.", "in_order": [{"state": "the surface before the step", "is": "a minimum", "bonded_neighbours_Å": {"Ge3": "Ge14 2.48, Ge17 2.48, Ge15 2.48", "Ge110": "Ge16 2.59, Ge2 2.62, Ge4 2.63, Ge6 2.63"}, "loewdin_charges_e": {"Ge3": -0.09, "Ge110": 0.11, "mean of all atoms": 0.03}, "gap_eV": {"r²SCAN+rVV10": 0.6, "HSE06-D3(BJ)": 0.87}, "band_edges_from_the_vacuum_eV": {"r²SCAN+rVV10": {"highest_filled": -4.81, "lowest_empty": -4.21}, "HSE06-D3(BJ)": {"highest_filled": -4.88, "lowest_empty": -4.01}}, "dipole_e_Å": -0.26}, {"state": "the arriving gas", "is": "a molecule of SiH₂Br₂", "lengths_Å": {"Si112–Br113": 2.2}, "stiff_vibrations_per_cm": [2257, 2273], "bonded_neighbours_Å": {"Si112": "H115 1.47, H116 1.47, Br113 2.20, Br114 2.20", "Br113": "Si112 2.20"}, "loewdin_charges_e": {"Si112": 0.82, "Br113": -0.19, "mean of all atoms": 0.06}, "homo_lumo_gap_eV": {"r²SCAN+rVV10": 6.38, "HSE06-D3(BJ)": 7.02}}, {"state": "the adsorbed complex", "is": "a minimum off the path, the lowest that was found with the gas whole, which may lie at another site", "energy_eV": -0.44, "lengths_Å": {"Si112–Br113": 2.21, "H116–Ge10": 2.87, "H116–Ge2": 2.94}, "stiff_vibrations_per_cm": [2238, 2261], "bonded_neighbours_Å": {"Ge2": "Ge16 2.49, Ge24 2.50, Ge14 2.50, Ge110 2.62", "Ge10": "Ge19 2.49, Ge22 2.50, Ge24 2.51, Ge111 2.63", "Si112": "H116 1.47, H115 1.48, Br114 2.21, Br113 2.21", "Br113": "Si112 2.21", "H116": "Si112 1.47"}, "loewdin_charges_e": {"Ge2": 0.01, "Ge10": 0.01, "Si112": 0.78, "Br113": -0.17, "H116": -0.1, "mean of all atoms": 0.03}, "gap_eV": {"r²SCAN+rVV10": 0.58, "HSE06-D3(BJ)": 0.85}, "dipole_e_Å": -0.35}, {"state": "the path's start", "is": "a minimum", "energy_eV": -0.32, "lengths_Å": {"Si112–Ge3": 3.49, "Br113–Ge110": 3.66, "Si112–Br113": 2.23}}, {"state": "the saddle", "is": "a saddle", "energy_eV": -0.18, "lengths_Å": {"Si112–Ge3": 2.76, "Br113–Ge110": 2.95, "Si112–Br113": 2.41}, "angles_deg": {"Br113–Si112–Ge3": 153, "Si112–Br113–Ge110": 81}, "imaginary_wavenumber_per_cm": 84, "stiff_vibrations_per_cm": [2186, 2250], "bonded_neighbours_Å": {"Ge3": "Ge15 2.45, Ge14 2.46, Ge17 2.46, Si112 2.76", "Ge110": "Ge2 2.63, Ge6 2.63, Ge4 2.68, Ge16 2.69, Br113 2.95", "Si112": "H115 1.47, H116 1.47, Br114 2.20, Br113 2.41, Ge3 2.76", "Br113": "Si112 2.41, Ge110 2.95"}, "loewdin_charges_e": {"Ge3": -0.11, "Ge110": 0.13, "Si112": 0.69, "Br113": -0.21, "mean of all atoms": 0.03}, "gap_eV": {"r²SCAN+rVV10": 0.58, "HSE06-D3(BJ)": 0.85}, "dipole_e_Å": -0.57}, {"state": "the path's end", "is": "a minimum", "energy_eV": -1.31, "lengths_Å": {"Si112–Ge3": 2.38, "Br113–Ge110": 2.36, "Si112–Br113": 4.59}, "stiff_vibrations_per_cm": [2203, 2222], "bonded_neighbours_Å": {"Ge3": "Si112 2.38, Ge14 2.43, Ge15 2.43, Ge17 2.43", "Ge110": "Br113 2.36, Ge2 2.61, Ge6 2.62, Ge4 2.64, Ge16 2.85", "Si112": "H115 1.48, H116 1.48, Br114 2.24, Ge3 2.38", "Br113": "Ge110 2.36"}, "loewdin_charges_e": {"Ge3": -0.04, "Ge110": 0.24, "Si112": 0.57, "Br113": -0.21, "mean of all atoms": 0.03}, "gap_eV": {"r²SCAN+rVV10": 0.55, "HSE06-D3(BJ)": 0.82}, "dipole_e_Å": -0.58}]}, "structures": {"about": "Positions in Å of the reacting groups and the atoms that hold them, with the vacuum along +z. The slab is periodic in its plane, so two bonded atoms may be printed a cell apart. The minima and saddles are r²SCAN+rVV10's.", "the path's start": "Ge2 9.29 0.10 18.03; Ge3 5.74 2.00 18.71; Ge4 12.60 2.01 18.01; Ge6 9.29 3.91 18.04; Ge14 6.85 0.15 17.50; Ge15 3.60 2.01 17.48; Ge16 10.38 2.02 16.86; Ge17 6.84 3.86 17.50; Ge110 10.42 2.00 19.47; Si112 7.50 2.06 21.73; Br113 9.35 2.08 22.97; Br114 5.72 2.01 23.02; H115 7.51 3.30 20.94; H116 7.56 0.82 20.93", "the saddle": "Ge2 9.30 0.13 18.04; Ge3 5.75 2.00 18.56; Ge4 12.57 2.01 18.04; Ge6 9.30 3.89 18.05; Ge14 6.87 0.11 17.45; Ge15 3.55 2.01 17.49; Ge16 10.39 2.01 16.86; Ge17 6.87 3.90 17.45; Ge110 10.35 2.00 19.55; Si112 7.15 2.02 20.94; Br113 9.17 2.03 22.25; Br114 5.54 1.91 22.44; H115 7.41 3.38 20.44; H116 7.51 0.72 20.35", "the path's end": "Ge2 9.36 0.17 18.11; Ge3 5.77 2.00 18.21; Ge4 12.49 2.00 18.11; Ge6 9.36 3.84 18.11; Ge14 6.95 0.01 17.45; Ge15 3.46 2.01 17.45; Ge16 10.39 2.01 16.82; Ge17 6.94 3.99 17.45; Ge110 10.37 2.00 19.67; Si112 5.85 2.01 20.59; Br113 10.21 2.01 22.02; Br114 3.76 1.97 21.40; H115 6.50 3.25 21.10; H116 6.55 0.81 21.11"}, "run_times": ["relaxations with the learned potential PET-MAD and D3(BJ) (111 atoms): 57 s on 8 vCPUs (AMD EPYC).", "search for the step's paths with the learned potential PET-MAD and D3(BJ) (116 atoms): 1,200 s on 16 vCPUs (Intel Xeon).", "r²SCAN+rVV10 relaxation in our DFT code, with the learned potential PET-MAD choosing the steps, 4 runs (111 to 116 atoms): 97 to 526 s each on 16 vCPUs (AMD EPYC).", "r²SCAN+rVV10 single point in our DFT code, with a search for lower electronic states, 7 runs (111 to 116 atoms): 331 to 1,556 s each on 16 vCPUs (AMD EPYC, AMD EPYC 9755, Intel Xeon).", "r²SCAN+rVV10 relaxation of a molecule in our DFT code, with the learned potential PET-MAD choosing the steps (5 atoms): 19 s on 8 vCPUs (AMD EPYC).", "r²SCAN+rVV10 single point of a molecule in our DFT code, with a search for lower electronic states (5 atoms): 18 s on 8 vCPUs (AMD EPYC).", "r²SCAN+rVV10 search for saddles and their ends in our DFT code, with the learned potential PET-MAD choosing the steps (116 atoms): 2,308 s on 16 vCPUs (Intel Xeon).", "rev-vdW-DF2 single point of a molecule in our DFT code, with a search for lower electronic states (5 atoms): 23 s on 8 vCPUs (Intel Xeon).", "RPBE single point of a molecule in our DFT code, with a search for lower electronic states (5 atoms): 11 s on 8 vCPUs (Intel Xeon).", "HSE06-D3(BJ) single point of a molecule in our DFT code, with a search for lower electronic states (5 atoms): 27 s on 8 vCPUs (Intel Xeon).", "rev-vdW-DF2 single point in our DFT code, with a search for lower electronic states (111 atoms): 1,041 s on 16 vCPUs (Intel Xeon).", "RPBE single point in our DFT code, with a search for lower electronic states (111 atoms): 260 s on 16 vCPUs (AMD EPYC).", "HSE06-D3(BJ) single point in our DFT code, with a search for lower electronic states (111 atoms): 1,882 s on 32 vCPUs (Intel Xeon).", "rev-vdW-DF2 single points on 3 structures in our DFT code, with a search for lower electronic states (116 atoms): 2,503 s on 16 vCPUs (Intel Xeon).", "RPBE single points on 3 structures in our DFT code, with a search for lower electronic states (116 atoms): 909 s on 16 vCPUs (AMD EPYC).", "HSE06-D3(BJ) single points on 3 structures in our DFT code, with a search for lower electronic states (116 atoms): 121 s on one H100.", "r²SCAN+rVV10 force constants by finite differences in our DFT code, 4 runs (111 to 116 atoms): 1,346 to 3,543 s each on 16 vCPUs (AMD EPYC, Intel Xeon).", "r²SCAN+rVV10 force constants by finite differences in our DFT code (5 atoms): 123 s on 8 vCPUs (Intel Xeon)."]}